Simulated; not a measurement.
{"formula": "CoNi2AgN", "space_group": "P4/mmm", "property": "electric field gradients and quadrupole couplings", "method": {"name": "r²SCAN", "program": "our DFT code", "known_error": "In our tests on 74 crystals, none a known magnet or with a U, 83 quadrupole couplings lay typically 10% from the measured ones, but small ones can be far off, and in four salts with nearly degenerate d orbitals Fe's Mössbauer splittings were mostly 1.6 to 3 times too large."}, "notes": ["The gradients are for atoms at rest. Vzz is the tensor's principal value of largest size. A coupling is the size of eQVzz/h, for the isotope's tabulated quadrupole moment Q (Stone, IAEA, INDC(NDS)-0833, 2021).", "The gradient at Ni is less sure than the known error says. In our repeats of gradients over 0.3 × 10²¹ V/m² that passed our other checks, our DFT code's and VASP's sizes differed by over a quarter at 17 of 48 sites of Ni and 12 of 44 of Ir, against 4% of all others.", "The gradients are those of the magnetic state, whose order, uneven filling of the orbitals or slight distortion can give a site a gradient or an asymmetry that the structure's symmetry forbids. Where it makes a site's atoms differ, the largest is given. An NQR line leaves out the hyperfine field of that order, which would split it.", "The remaining notes are on the crystal's structure and ground state.", "r²SCAN can give a metal moments that are too large, or that the real one lacks, and can choose the wrong order."], "caution": "Some of these results are doubtful; see the notes after them.", "values": {"sites": {"Co": {"Vzz_1e21_V_per_m2": -7.01, "asymmetry": 0.0, "Vzz_axis": "along c (towards a neighbouring N)", "isotope": "59Co", "quadrupole_coupling_size_MHz": 71.1, "highest_NQR_line_MHz": 15.2}, "Ni": {"Vzz_1e21_V_per_m2": 3.63, "asymmetry": 0.84, "isotope": "61Ni", "quadrupole_coupling_size_MHz": 14.2, "highest_NQR_line_MHz": 7.88}, "Ag": {"Vzz_1e21_V_per_m2": -1.5, "asymmetry": 0.0}, "N": {"Vzz_1e21_V_per_m2": -1.06, "asymmetry": 0.0, "isotope": "14N", "quadrupole_coupling_size_MHz": 0.525, "highest_NQR_line_MHz": 0.394}}}, "structure": {"cell": {"a": 3.839, "c": 3.757}, "sites": [["Co", "1a", 0, 0, 0], ["Ni", "2e", 0, 0.5, 0.5], ["Ag", "1c", 0.5, 0.5, 0], ["N", "1b", 0, 0, 0.5]], "relaxed_in": "r²SCAN", "starting_structure": "a calculated one from the Alexandria database"}, "ground_state": {"method": "r²SCAN", "program": "our DFT code", "energy_above_hull_meV_per_atom": 61, "magnetic_order": "ferromagnetic"}, "notes_on_the_results": {"notes": ["By Löwdin's projections, Co's d orbitals hold 7.65 electrons, and dxy + dx²−y² − (dxz + dyz)/2 − dz² is +0.17, with z along the axis of Vzz. These counts move charge from anions to cations, so they compare only between sites with like neighbours, and to about 0.03 electron. A positive imbalance makes Vzz more positive, but uneven p orbitals, which aren't counted, often outweigh it.", "At Ni, Ag and N, a coarser mesh of k-points may change the gradient by up to a quarter, or by 0.04 × 10²¹ V/m² where it is small.", "Where the asymmetry is near 1, Vzz's sign and axis say little."]}, "run_times": {"this_property": ["Our DFT code, r²SCAN single point with electric field gradients (5 atoms, 6,750 k-points, spin-polarised): 80 s on 16 vCPUs (Intel Xeon).", "Our DFT code, r²SCAN single point with electric field gradients (5 atoms, 3,380 k-points, spin-polarised): 1.9 min on 4 vCPUs (AMD EPYC).", "Our DFT code, r²SCAN single point (5 atoms, 1,568 k-points, spin-polarised): 71 s on 4 vCPUs (Intel Xeon).", "Together these used 34 vCPU-minutes."]}}